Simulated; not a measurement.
{"formula": "NaGdO2", "space_group": "I4_1/amd", "property": "electric field gradients and quadrupole couplings", "method": {"name": "r²SCAN", "program": "dft", "known_error": "In our tests on 74 crystals, none a known magnet or with a U, 83 quadrupole couplings lay typically 10% from the measured ones, but small ones can be far off, and in four salts with nearly degenerate d orbitals Fe's Mössbauer splittings were mostly 1.6 to 3 times too large."}, "notes": ["The gradients are for atoms at rest. Vzz is the tensor's principal value of largest size. A coupling is the size of eQVzz/h, for the isotope's tabulated quadrupole moment Q (Stone, IAEA, INDC(NDS)-0833, 2021).", "Spin–orbit coupling is left out, which can move the gradients at and beside Gd. In our tests it moved some heavy elements' by next to nothing, and Bi's in Bi₂Se₃ by over half.", "The gradient at Gd is less sure than the known error says: in our tests on three metals, Gd's was 0.4 to 1.6 times the measured one.", "The gradients are those of the magnetic state, whose order, uneven filling of the orbitals or slight distortion can give a site a gradient or an asymmetry that the structure's symmetry forbids. Where it makes a site's atoms differ, the largest is given. An NQR line leaves out the hyperfine field of that order, which would split it.", "The remaining notes are on the crystal's structure and ground state.", "The gap in r²SCAN is typically 20 to 30% too narrow, by our tests.", "r²SCAN can choose the wrong magnetic order, or give one to a crystal that really has none."], "structure": {"origin_choice": 2, "cell": {"a": 4.652, "c": 10.472}, "sites": [["Na", "4a", 0, 0.75, 0.125], ["Gd", "4b", 0, 0.25, 0.375], ["O", "8e", 0, 0.25, 0.153]], "relaxed_in": "r²SCAN", "starting_structure": "a measured one from the Crystallography Open Database"}, "values": {"sites": {"Na": {"Vzz_1e21_V_per_m2": 2.26, "asymmetry": 0.0, "Vzz_axis": "along c", "isotope": "23Na", "quadrupole_coupling_size_MHz": 5.69, "highest_NQR_line_MHz": 2.84}, "Gd": {"Vzz_1e21_V_per_m2": -4.91, "asymmetry": 0.0, "isotope": "155Gd", "quadrupole_coupling_size_MHz": 151, "highest_NQR_line_MHz": 75.4}, "O": {"Vzz_1e21_V_per_m2": -0.74, "asymmetry": 0.78, "isotope": "17O", "quadrupole_coupling_size_MHz": 0.457, "highest_NQR_line_MHz": 0.125}}}, "ground_state": {"method": "r²SCAN", "program": "dft", "energy_above_hull_meV_per_atom": 0, "magnetic_order": "antiferromagnetic"}, "run_times": {"this_property": ["r²SCAN single point with electric field gradients (8 atoms, 400 k-points, spin-polarised): 38 s on 4 vCPUs (AMD EPYC)."]}}